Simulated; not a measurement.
{"material": "amorphous SiO₂/largely crystalline HfO₂ with an oxide layer of Ga, at 3.6×10¹⁴ cations/cm²", "family": "thinner and thicker dipole layers between amorphous silica and largely crystalline hafnia", "design": {"dopant": "Ga", "codopant": null, "share": 50, "cations": 4}, "added_cations_1e14_per_cm2": {"Ga": 3.63}, "method": "Learned potentials made this structure. NEP89 quenched the two films, and PET-MAD relaxed them, and then, with every mass set to 25 u, melted the middle of the stack at 5000 K, held it at 3200 K for 4.5 ps, cooled it to 1400 K in 9 ps and then to 100 K, and relaxed it. r²SCAN at 500 eV (PAW, Γ point, dipole correction) then relaxed it for up to 12 steps, towards 0.12 eV/Å. Atoms tagged 0 stayed where the potentials put them, and those tagged 2 moved as one body. The undoped stacks' and crystalline oxides' values were calculated beforehand in the DFT code, with the same PAW files. A threshold shift is the vacuum step of a blank, which is the same stack with a layer of HfO₂, less this stack's. The blank's layer has as many cations as this one. What HSE06 adds to the blank is taken from a blank with eight. No cell was tested for whether bonds still join the silica to the hafnia.", "check_against_measurements": "At this dose the method failed its check. With La, Al and Y, mean shifts from the blank were 0.165 V off, where predicting no shift gives 0.166, though the three came out in the measured order. From the stack with no layer, which wasn't the check's zero, they were 0.05 V off. The measured values were interpolated or scaled from other doses, and the other elements and quantities are unchecked at this one. No measured shift was compared for Ga.", "limits": "There is no silicon channel, gate metal or fixed charge, and the layer was put at the interface by hand. The potentials have no explicit long-range electrostatics. PET-MAD's energies favour large dipoles more than r²SCAN's do, so it probably exaggerates differences between layers. The slab's free faces can set its gap. The melt's height is fixed by an assumed volume for each oxide, which the added thickness mostly repeats.", "note": "This is one small glass. Its step scatters from glass to glass by 0.6 to 1.2 V, depending on the layer, so only the mean of many is a prediction. A state's shares are as the DFT code divides it among the atoms, and another division would give other shares.", "zero_of_the_shifts": "The blank only adds HfO₂ to HfO₂, which should shift nothing, yet its vacuum step lies 0.21 ± 0.05 V from that of the stack with no layer, for an unknown cause. So the zero of these shifts is unsure by about that much, and those from the blank were mostly more negative than the measured ones.", "threshold_shift_of_all_cells_V": {"mean": 0.1, "standard_error": 0.074, "cells": 126, "mean_from_the_stack_with_no_layer": 0.311}, "r2SCAN": {"vacuum_step_hafnia_less_silica_eV": -0.608, "slab_gap_eV": 4.291, "highest_filled_state_shares": {"Si": 0.0, "O": 0.95, "Hf": 0.04, "Ga": 0.0}, "lowest_empty_state_shares": {"Si": 0.09, "O": 0.57, "Hf": 0.16, "Ga": 0.18}, "threshold_shift_V": -1.105, "largest_force_left_eV_per_angstrom": 0.069, "dopants": {"Ga": {"effective_coordination_number": 4.11, "oxygen_bond_angstrom": 1.871, "share_of_its_oxygens_on_Si": 0.5, "share_of_its_oxygens_on_Hf": 0.75}}, "Si_O_Si_bridges": 41, "oxygens_on_one_Si": 14, "O_O_bonds": 0}, "structure_from_the_learned_potentials": {"cell_angstrom": [10.5, 10.5, 28.0], "elements": "Si O Si O O O O Si Si Si O Si Si O O O O O Si O O O Si Si O O Si O O Si Si O Si O O O O O Si O O Si O O O O O Si Si O O O O Si Si O O O O O O Si Si O O O O Si O Si O O O Hf Hf O Hf Hf O Hf Hf O O O O O O O O O Hf Hf Hf O O O O O O O Hf Hf Hf Hf O O O O Hf O O O Hf O O Hf O O O O O Hf O O O O O Hf O O O O Hf O Hf Hf Hf Hf O O O O O Hf Ga O O Ga O Ga O Ga O O", "tags": "1111100100001101100111010101011000010011100001010010110000011100101110112221112112112111112221111212111212121111121222121121221211121111121112211111111111", "positions_angstrom": [[6.247, 7.031, 9.541], [1.129, 6.274, 14.6], [1.909, 4.394, 10.663], [4.248, 1.786, 12.819], [7.36, 0.414, 10.022], [4.228, 0.771, 6.08], [3.615, 0.023, 8.435], [10.412, 6.631, 10.242], [8.544, 1.323, 6.196], [1.654, 8.799, 6.701], [7.317, 7.693, 6.178], [6.32, 3.353, 6.233], [7.707, 8.381, 13.557], [7.495, 3.839, 9.93], [10.498, 6.438, 8.622], [6.432, 6.129, 10.871], [8.952, 6.094, 10.715], [3.289, 8.769, 6.532], [4.272, 9.977, 7.05], [6.543, 8.56, 9.816], [0.471, 0.044, 12.26], [9.148, 8.855, 14.146], [1.027, 1.058, 5.912], [6.097, 3.256, 9.256], [3.034, 5.487, 8.097], [5.33, 2.319, 10.347], [7.544, 6.204, 6.82], [0.278, 8.206, 10.724], [8.376, 9.32, 8.061], [5.434, 1.497, 11.751], [7.687, 5.102, 10.982], [3.107, 3.1, 7.207], [0.102, 6.146, 7.042], [7.594, 2.522, 5.648], [7.888, 10.376, 5.781], [8.965, 0.949, 14.135], [9.104, 5.886, 6.513], [1.35, 9.315, 8.242], [3.586, 1.18, 14.16], [9.819, 0.031, 9.898], [0.9, 5.615, 11.005], [2.081, 4.222, 7.742], [1.308, 1.248, 7.517], [0.946, 4.78, 6.734], [2.177, 1.953, 5.134], [2.101, 3.153, 11.632], [8.712, 1.345, 7.841], [6.703, 9.705, 10.908], [7.343, 9.203, 6.781], [6.665, 4.953, 6.24], [7.571, 4.509, 12.49], [1.139, 9.95, 5.654], [5.358, 10.385, 11.471], [4.049, 5.58, 9.302], [8.544, 0.18, 8.965], [5.803, 9.532, 7.172], [6.145, 2.661, 7.711], [0.892, 7.412, 6.392], [7.179, 6.339, 8.399], [9.954, 2.862, 12.493], [1.491, 3.775, 9.192], [0.464, 9.836, 10.759], [2.012, 0.276, 8.629], [4.918, 3.121, 5.396], [3.35, 5.156, 10.675], [10.025, 1.533, 5.552], [1.76, 0.242, 10.229], [2.117, 7.483, 14.964], [5.216, 4.551, 8.99], [3.613, 2.255, 5.906], [4.667, 7.058, 9.218], [7.61, 9.058, 12.078], [1.998, 9.698, 21.018], [9.004, 8.027, 22.148], [0.265, 5.59, 20.539], [0.37, 6.244, 18.534], [9.004, 2.693, 19.94], [8.278, 2.704, 13.437], [9.014, 4.601, 21.045], [1.672, 2.706, 16.02], [5.583, 7.955, 18.452], [7.255, 6.782, 22.276], [3.816, 9.005, 18.885], [7.115, 1.156, 19.779], [5.502, 1.634, 21.722], [1.994, 9.929, 17.512], [2.063, 7.25, 16.644], [6.906, 1.335, 15.964], [5.46, 7.344, 16.54], [5.433, 1.836, 17.937], [3.745, 0.299, 21.555], [7.246, 0.298, 21.566], [5.502, 8.035, 22.141], [3.727, 7.38, 14.755], [3.733, 3.676, 19.557], [7.223, 6.444, 18.659], [0.024, 8.88, 18.574], [3.757, 9.221, 22.858], [5.327, 9.844, 17.049], [9.005, 1.631, 21.738], [0.035, 0.281, 17.795], [0.435, 5.654, 16.418], [3.729, 0.353, 17.895], [3.765, 5.593, 20.538], [3.775, 6.399, 18.535], [2.004, 1.635, 21.72], [5.068, 4.768, 14.844], [1.993, 7.128, 20.341], [4.122, 5.728, 16.535], [3.701, 1.135, 19.732], [8.938, 1.612, 18.134], [0.033, 3.767, 15.951], [1.993, 2.707, 19.927], [5.515, 4.607, 21.035], [7.283, 3.668, 19.506], [0.244, 0.297, 21.565], [5.495, 7.127, 20.335], [3.754, 6.78, 22.278], [2.446, 4.555, 16.446], [0.25, 9.217, 22.866], [7.3, 9.045, 18.622], [7.178, 0.492, 17.866], [7.244, 9.22, 22.866], [3.984, 10.208, 14.576], [2.014, 4.605, 21.036], [0.255, 6.776, 22.285], [5.337, 4.408, 17.367], [7.27, 5.591, 20.538], [0.242, 3.646, 19.497], [6.814, 1.817, 12.507], [2.073, 2.003, 17.836], [5.504, 9.7, 21.006], [5.719, 3.049, 16.053], [8.774, 9.93, 16.771], [0.157, 10.215, 14.286], [8.883, 7.616, 18.244], [5.507, 2.754, 19.919], [2.001, 8.03, 22.146], [1.535, 8.895, 14.526], [9.28, 6.75, 16.53], [0.378, 1.069, 19.71], [9.008, 7.124, 20.34], [8.998, 9.694, 21.02], [1.986, 8.058, 18.495], [6.663, 5.25, 14.062], [6.649, 9.242, 14.531], [0.477, 0.891, 15.921], [4.958, 8.809, 15.362], [7.413, 3.768, 14.974], [7.882, 10.471, 15.218], [1.927, 1.508, 13.981], [0.993, 1.986, 12.349], [3.856, 2.159, 15.487], [7.274, 6.877, 13.695]]}, "structure_after_r2SCAN": {"cell_angstrom": [10.5, 10.5, 28.0], "elements": "Si O Si O O O O Si Si Si O Si Si O O O O O Si O O O Si Si O O Si O O Si Si O Si O O O O O Si O O Si O O O O O Si Si O O O O Si Si O O O O O O Si Si O O O O Si O Si O O O Hf Hf O Hf Hf O Hf Hf O O O O O O O O O Hf Hf Hf O O O O O O O Hf Hf Hf Hf O O O O Hf O O O Hf O O Hf O O O O O Hf O O O O O Hf O O O O Hf O Hf Hf Hf Hf O O O O O Hf Ga O O Ga O Ga O Ga O O", "tags": "1111100100001101100111010101011000010011100001010010110000011100101110112221112112112111112221111212111212121111121222121121221211121111121112211111111111", "positions_angstrom": [[6.248, 7.023, 9.545], [0.982, 6.258, 14.624], [1.896, 4.398, 10.665], [4.151, 1.73, 12.783], [7.376, 0.397, 10.043], [4.228, 0.771, 6.08], [3.615, 0.023, 8.435], [10.396, 6.629, 10.24], [8.544, 1.323, 6.196], [1.654, 8.799, 6.701], [7.317, 7.693, 6.178], [6.32, 3.353, 6.233], [7.634, 8.344, 13.595], [7.48, 3.827, 9.935], [10.498, 6.438, 8.622], [6.426, 6.118, 10.871], [8.944, 6.07, 10.712], [3.289, 8.769, 6.532], [4.272, 9.977, 7.05], [6.56, 8.549, 9.812], [0.42, 0.026, 12.253], [9.066, 8.844, 14.176], [1.027, 1.058, 5.912], [6.083, 3.248, 9.262], [3.034, 5.487, 8.097], [5.304, 2.307, 10.341], [7.544, 6.204, 6.82], [0.244, 8.206, 10.706], [8.376, 9.32, 8.061], [5.373, 1.474, 11.746], [7.676, 5.088, 10.992], [3.107, 3.1, 7.207], [0.102, 6.146, 7.042], [7.594, 2.522, 5.648], [7.888, 10.376, 5.781], [8.854, 0.922, 14.149], [9.104, 5.886, 6.513], [1.35, 9.315, 8.242], [3.501, 1.144, 14.145], [9.836, 0.048, 9.869], [0.902, 5.632, 10.998], [2.081, 4.222, 7.742], [1.308, 1.248, 7.517], [0.946, 4.78, 6.734], [2.177, 1.953, 5.134], [2.043, 3.162, 11.645], [8.712, 1.345, 7.841], [6.688, 9.689, 10.915], [7.343, 9.203, 6.781], [6.665, 4.953, 6.24], [7.544, 4.491, 12.497], [1.139, 9.95, 5.654], [5.327, 10.369, 11.435], [4.047, 5.576, 9.306], [8.544, 0.18, 8.965], [5.803, 9.532, 7.172], [6.145, 2.661, 7.711], [0.892, 7.412, 6.392], [7.179, 6.339, 8.399], [9.902, 2.819, 12.508], [1.492, 3.776, 9.19], [0.452, 9.834, 10.752], [2.012, 0.276, 8.629], [4.918, 3.121, 5.396], [3.345, 5.143, 10.674], [10.025, 1.533, 5.552], [1.758, 0.238, 10.231], [1.981, 7.456, 14.999], [5.208, 4.544, 8.985], [3.613, 2.255, 5.906], [4.667, 7.052, 9.226], [7.54, 9.027, 12.113], [1.849, 9.67, 21.04], [8.855, 7.998, 22.17], [0.116, 5.562, 20.562], [0.239, 6.223, 18.55], [8.854, 2.664, 19.967], [8.22, 2.679, 13.448], [8.864, 4.572, 21.067], [1.57, 2.688, 16.031], [5.43, 7.919, 18.476], [7.105, 6.753, 22.298], [3.669, 8.98, 18.92], [6.968, 1.129, 19.801], [5.353, 1.606, 21.744], [1.842, 9.899, 17.547], [1.901, 7.233, 16.67], [6.776, 1.28, 15.975], [5.328, 7.307, 16.559], [5.298, 1.797, 17.955], [3.596, 0.271, 21.577], [7.097, 0.27, 21.588], [5.352, 8.007, 22.163], [3.587, 7.351, 14.789], [3.583, 3.651, 19.59], [7.078, 6.422, 18.68], [-0.13, 8.866, 18.616], [3.607, 9.193, 22.88], [5.171, 9.808, 17.061], [8.855, 1.602, 21.76], [-0.107, 0.261, 17.812], [0.292, 5.627, 16.445], [3.581, 0.31, 17.932], [3.615, 5.565, 20.56], [3.652, 6.362, 18.542], [1.854, 1.606, 21.742], [5.002, 4.737, 14.858], [1.844, 7.1, 20.363], [4.015, 5.678, 16.556], [3.554, 1.112, 19.755], [8.789, 1.59, 18.155], [-0.083, 3.726, 15.992], [1.845, 2.682, 19.958], [5.366, 4.579, 21.057], [7.135, 3.641, 19.536], [0.094, 0.268, 21.587], [5.346, 7.099, 20.358], [3.605, 6.751, 22.301], [2.33, 4.532, 16.436], [0.101, 9.188, 22.888], [7.147, 9.021, 18.631], [7.037, 0.462, 17.893], [7.094, 9.191, 22.888], [3.9, 10.171, 14.55], [1.864, 4.576, 21.058], [0.106, 6.748, 22.307], [5.2, 4.346, 17.388], [7.12, 5.563, 20.56], [0.093, 3.626, 19.523], [6.728, 1.811, 12.535], [1.943, 1.986, 17.846], [5.354, 9.671, 21.028], [5.622, 3.009, 16.064], [8.658, 9.906, 16.798], [0.078, 10.224, 14.286], [8.738, 7.59, 18.268], [5.358, 2.724, 19.944], [1.851, 8.002, 22.168], [1.414, 8.881, 14.573], [9.141, 6.717, 16.556], [0.23, 1.049, 19.73], [8.858, 7.095, 20.362], [8.849, 9.666, 21.042], [1.821, 8.037, 18.525], [6.61, 5.207, 14.089], [6.556, 9.181, 14.565], [0.37, 0.873, 15.933], [4.84, 8.775, 15.384], [7.338, 3.714, 14.987], [7.783, 10.433, 15.236], [1.843, 1.462, 13.973], [0.95, 1.969, 12.337], [3.771, 2.132, 15.458], [7.228, 6.829, 13.709]]}, "run_times": ["melt and quench of 2 cells with the learned potential PET-MAD, 64 runs (154 atoms): 1,950 to 4,652 s each on 4 vCPUs (AMD EPYC, Intel Xeon).", "r²SCAN relaxation, 128 runs (154 atoms): 86 to 663 s each on 16 vCPUs (AMD EPYC, Intel Xeon).", "HSE06 single point, 4 runs (154 atoms): 330 to 685 s each on 16 vCPUs (AMD EPYC, Intel Xeon)."]}